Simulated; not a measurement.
{"formula": "Ti2Pd2AlSb", "space_group": "I-42d", "property": "point defect", "of": {"defect": "Ge on Sb's site"}, "method": {"name": "r²SCAN supercell at one k-point, searched from several starting structures in PBEsol, corrected for its size, and set against HSE06's band edges", "program": "VASP 6.6.1, with our DFT code for the band edges and the permittivity, and pydefect 0.10.1 for the correction", "known_error": "Twenty-four acceptors' levels were 0.26 eV from measured ones on average, and mostly too deep; formation energies were 0.5 eV off for Schottky and Frenkel pairs, nearly all in halides, and a like calculation of neutral oxygen vacancies was 0.8 eV off."}, "notes": ["Charges from +1 to −1 were calculated, in a supercell of 60 atoms whose images lie 11.4 Å apart. There, at one mean-value k-point, away from Γ, VASP relaxed eight defect structures with PBEsol, and then, with r²SCAN, the best at each charge that the defect held. A relaxation stops, often at its first step in the second functional, once it is predicted to gain under 4 meV more in the first or 8 meV in the second, and that gain is counted. One that runs out of steps may have up to 50 meV left. The size correction (after Kumagai and Oba) uses a static permittivity of 27 to 28 by axis.", "This method can miss carriers that trap themselves on low-spin Co in its oxides, so it may miss one on Pd here, and a shallow level may in truth be deep.", "Only the nearest neighbours are listed, so longer bonds may be left out.", "The remaining notes are on the crystal's structure and ground state.", "In an intermetallic compound, boride, carbide or silicide of a transition metal, the gap in r²SCAN can be too wide as well as too narrow."], "caution": "Some of these results are doubtful; see the notes after them.", "structure": {"cell": {"a": 6.075, "c": 12.145}, "sites": [["Ti", "8c", 0, 0, 0.2448], ["Pd", "8d", 0.2383, 0.25, 0.125], ["Al", "4a", 0, 0, 0], ["Sb", "4b", 0, 0, 0.5]], "relaxed_in": "r²SCAN", "starting_structure": "a calculated one from the Open Quantum Materials Database"}, "values": {"host_band_gap_eV": 0.86, "stable_charges": [0, -1], "transition_levels": [{"charges": "0/-1", "above_valence_band_eV": 0.09, "below_conduction_band_eV": 0.78, "kind": "shallow acceptor"}], "formation_energy_with_fermi_level_at_valence_band_top_eV": {"0": 1.38, "-1": 1.47}, "formation_energy_with_fermi_level_in_mid_gap_eV": 1.04, "growth_for_these_energies": {"favours_the_defect": "most", "chemical_potentials_from_elements_at_0_K_eV": {"Ge": -1.28, "Sb": -0.69}, "in_equilibrium_with": ["the phases into which the crystal would decompose, in its place", "solid PdAl from the Materials Project", "solid Pd₂TiAl from the Materials Project", "solid Ti₁₀PdSb₅ (structure by analogy)", "solid Ti₃Pd₄Sb₄ from OQMD", "solid Ti₅GeSb₂ from OQMD"]}}, "ground_state": {"method": "r²SCAN", "program": "our DFT code", "energy_above_hull_meV_per_atom": 59, "magnetic_order": "none"}, "notes_on_the_results": {"notes": ["Aligned by the mean electrostatic potential, HSE06's valence-band top lies 0.18 eV below r²SCAN's, and its conduction-band bottom level with r²SCAN's, whose gap is 0.68 eV with the supercell's settings. These values leave out spin–orbit coupling, which narrows the ground state's gap by 0.03 eV. Unless it is said below, a deep level stays put while those edges move, so its depth changes by that edge's shift.", "The level (0/−1) is shallow: no deeper state of its hole was found by a search that began in PBEsol, and a hydrogen-like model with a calculated band mass of 4.8 free-electron masses binds it by roughly 0.086 eV.", "At a charge of −1, it has 4 Pd at 2.61 Å and 6 Ti at 2.98 to 3.05 Å, where Sb had 4 Pd at 2.67 Å and 6 Ti at 3.04 to 3.10 Å.", "These energies put the crystal 59 meV per atom above its competing phases of other formulas, so it is taken as level with them, which narrows the chemical potentials' range or fixes them.", "No growth is in equilibrium with so unstable a crystal. Its own atoms' chemical potentials are on average 0.06 eV higher than those that are used, and one element's may be many times that, which would shift the formation energies, but not the levels."]}, "run_times": {"this_property": ["Our DFT code, r²SCAN single point (12 atoms, 75 k-points): 6 s on 4 vCPUs (AMD EPYC).", "Our DFT code, HSE06 single point with band energies (12 atoms, 75 k-points, bands at 2 k-points): 3.9 min on 16 vCPUs (Intel Xeon).", "Our DFT code, r²SCAN single point with band energies (12 atoms, 75 k-points, bands at 4 k-points): 15 s on 4 vCPUs (Intel Xeon).", "Our DFT code, r²SCAN DFPT Γ-point phonons, permittivity and Born charges with their ground state (12 atoms, 200 k-points, further k-points of its own for the field's response): 2.5 min on 16 vCPUs (Intel Xeon).", "pydefect, finite-size charge corrections, 7 runs: 1 to 2 s each on 4 vCPUs (AMD EPYC), summing to 13 s.", "Its runs, timed or not, include those on the perfect crystal, and any on an element, but not those behind its hull of competing phases."]}}